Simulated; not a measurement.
{"formula": "C14H9Cl2NO", "space_group": "P2_1", "property": "band gap", "method": {"name": "HSE06, without phonons or spin–orbit coupling, but for the values that name the coupling", "program": "dft", "known_error": "In our tests on crystals of molecules or rare-gas atoms, HSE06's gap was 2 to 4.6 eV narrower than our G₀W₀'s and 3.8 narrower than one measured band gap, though 0.3 above one edge of absorption."}, "notes": ["HSE06's band edges were sought on its k-mesh, at points where the ground state's bands lie at or near their edges, and where its own levels pointed to a narrower gap. So a place that symmetry doesn't fix is usually taken from those bands, and is only rough.", "Coordinates of k are in the reciprocal axes of the conventional cell."], "structure": {"cell": {"a": 7.018, "b": 7.932, "c": 10.768, "beta": 104.8}, "sites": [["C", "2a", 0.0119, 0, 0.4929], ["C", "2a", 0.0388, 0.4625, 0.3938], ["C", "2a", 0.1184, 0.4603, 0.6237], ["C", "2a", 0.1845, 0.9533, 0.9745], ["C", "2a", 0.1863, 0.1295, 0.9764], ["C", "2a", 0.2196, 0.3903, 0.3956], ["C", "2a", 0.301, 0.3858, 0.6292], ["C", "2a", 0.3154, 0.8673, 0.0712], ["C", "2a", 0.3166, 0.216, 0.0749], ["C", "2a", 0.35, 0.3547, 0.5131], ["C", "2a", 0.3464, 0.6833, 0.0972], ["C", "2a", 0.4475, 0.9568, 0.1682], ["C", "2a", 0.4507, 0.1311, 0.1731], ["C", "2a", 0.4861, 0.1762, 0.7818], ["H", "2a", 0.0672, 0.9909, 0.6961], ["H", "2a", 0.0829, 0.884, 0.8987], ["H", "2a", 0.0887, 0.2005, 0.9002], ["H", "2a", 0.1533, 0.0559, 0.4957], ["H", "2a", 0.2175, 0.6209, 0.116], ["H", "2a", 0.2629, 0.3635, 0.3082], ["H", "2a", 0.3179, 0.3524, 0.0747], ["H", "2a", 0.3864, 0.6138, 0.0199], ["H", "2a", 0.4472, 0.7003, 0.7516], ["O", "2a", 0.4102, 0.0524, 0.7235], ["N", "2a", 0.4338, 0.3422, 0.7464], ["Cl", "2a", 0.0512, 0.5024, 0.7647], ["Cl", "2a", 0.42, 0.7752, 0.4826]], "relaxed_in": "r²SCAN+rVV10", "starting_structure": "a measured one from the Crystallography Open Database"}, "values": {"band_gap_eV": 4.58, "gap_type": "indirect, but nearly direct", "valence_top_at": "zone-boundary point k = (0, 0, 0.5)", "conduction_bottom_at": "near k = (0, 0.27, 0)", "least_direct_gap_eV": 4.59, "least_direct_gap_at": "Γ", "band_gap_with_spin_orbit_eV": 4.57}, "ground_state": {"method": "r²SCAN+rVV10", "program": "dft", "energy_above_hull_meV_per_atom": 269, "band_gap_eV": 3.78, "magnetic_order": "none"}, "notes_on_the_results": {"notes": ["The gap with spin–orbit coupling is HSE06's, less the 0.01 eV that the coupling takes from the gap in r²SCAN on this structure."]}, "run_times": {"this_property": ["HSE06 single point with band energies (54 atoms, 12 k-points, bands at 7 k-points): 40 s on 16 vCPUs (Intel Xeon).", "r²SCAN single point, 2 runs (54 atoms): 13 s (24 k-points) and 34 s (72 k-points) on 16 vCPUs (Intel Xeon).", "r²SCAN single point with band energies, 2 runs (54 atoms, 24 k-points): 22 s (bands at 69 k-points) and 28 s (bands at 31 k-points) on 16 vCPUs.", "r²SCAN+SOC single point with band energies (54 atoms, 24 k-points, with a search for the band edges over many further k-points): 4.9 min on 16 vCPUs (Intel Xeon).", "Together these used 1.9 vCPU-hours.", "Of these, the runs added for a study of the band edges with spin–orbit coupling (methods run: r²SCAN, r²SCAN+SOC) used 1.7 vCPU-hours.", "A calculation may also rest on runs that weren't added for it."]}}